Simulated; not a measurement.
{"formula": "Sr2Ni3AuSb4", "space_group": "P-4m2", "property": "Mössbauer parameters", "of": {"nucleus": "121Sb"}, "method": {"name": "r²SCAN", "program": "dft", "known_error": "In our tests its isomer shifts missed 16 measured ones by 0.5 mm/s on average, and its quadrupole couplings missed 83 measured ones of various elements, three of them Sb's, by 10% in the median."}, "notes": ["The parameters are for atoms at rest. Velocities are for the γ ray of 37.13 keV. The coupling is eQVzz, for the ground level's tabulated quadrupole moment Q of −543 mb (Stone, IAEA, INDC(NDS)-0833, 2021). A site's number counts its element's sites in the structure's order.", "The isomer shift is against InSb, from the density at the nucleus by a straight line that is fitted to the measured shifts of 16 sites. In our tests that line put InSb itself at +0.47 mm/s, and not at zero. How well it ranks similar crystals hasn't been tested.", "Spin–orbit coupling is left out, which can move the gradients at and beside Au and Sb. In our tests it moved some heavy elements' by next to nothing, and Bi's in Bi₂Se₃ by over half."], "structure": {"cell": {"a": 4.571, "c": 10.407}, "sites": [["Sr", "2g", 0, 0.5, 0.2473], ["Ni", "1a", 0, 0, 0], ["Ni", "2g", 0, 0.5, 0.615], ["Au", "1b", 0.5, 0.5, 0], ["Sb", "1c", 0.5, 0.5, 0.5], ["Sb", "1d", 0, 0, 0.5], ["Sb", "2g", 0, 0.5, 0.8583]], "relaxed_in": "r²SCAN", "starting_structure": "a calculated one from the Alexandria database"}, "values": {"sites": {"Sb1": {"isomer_shift_mm_per_s": -0.01, "quadrupole_coupling_mm_per_s": 8.37, "Vzz_1e21_V_per_m2": -19.1, "asymmetry": 0, "Vzz_axis": "along c"}, "Sb2": {"isomer_shift_mm_per_s": -0.08, "quadrupole_coupling_mm_per_s": 8.72, "Vzz_1e21_V_per_m2": -19.9, "asymmetry": 0, "Vzz_axis": "along c"}, "Sb3": {"isomer_shift_mm_per_s": 1.38, "quadrupole_coupling_mm_per_s": -3.26, "Vzz_1e21_V_per_m2": 7.42, "asymmetry": 0.51, "Vzz_axis": "at right angles to c"}}, "mean_isomer_shift_mm_per_s": 0.67}, "ground_state": {"method": "r²SCAN", "program": "dft", "energy_above_hull_meV_per_atom": 72, "magnetic_order": "none"}, "notes_on_the_results": {"notes": ["By Löwdin's projections, Sb1's valence shell holds 1.62 s and 3.51 p electrons, of which the p orbital along the axis of Vzz holds 1.32 electrons, and the two across it 1.09 each on average; Sb2's valence shell holds 1.62 s and 3.51 p electrons, of which the p orbital along the axis of Vzz holds 1.32 electrons, and the two across it 1.09 each on average; Sb3's valence shell holds 1.55 s and 3.78 p electrons, of which the p orbital along the axis of Vzz holds 1.24 electrons, and the two across it 1.27 each on average. These counts move charge from anions to cations, so they compare only between sites with like neighbours, and to about 0.03 electron. In our tests such counts followed large changes of a gradient, but not always those of about 10%. In a few test crystals an s electron was worth about −19 mm/s of shift, and a p electron +1."]}, "run_times": {"this_property": ["r²SCAN single point with electric field gradients, 2 runs (10 atoms): 21 s (864 k-points) and 26 s (1,800 k-points) on 16 vCPUs (AMD EPYC).", "r²SCAN single point (10 atoms, 384 k-points): 84 s on 4 vCPUs (Intel Xeon).", "Together these used 18 vCPU-minutes."]}}